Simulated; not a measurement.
{"formula": "Bi2AlSe2BrCl4", "space_group": "P-1", "property": "electric field gradients and quadrupole couplings", "method": {"name": "r²SCAN+rVV10", "program": "dft", "known_error": "In our tests on 74 crystals, 83 quadrupole couplings of various elements lay typically 10% from the measured ones, and within 25% four times in five, though small ones can be far off."}, "notes": ["The gradients are for atoms at rest. Vzz is the tensor's principal value of largest size. A coupling is the size of eQVzz/h, for the isotope's tabulated quadrupole moment Q (Stone, IAEA, INDC(NDS)-0833, 2021, and for Bi arXiv:2503.19488). A site's number counts its element's sites in the structure's order. The gradients are calculated with harder PAW data than usual, which can change the gradients at elements other than Bi by about a tenth.", "Spin–orbit coupling is left out, which can move the gradients at and beside Bi. In our tests it moved some heavy elements' by next to nothing, and Bi's in Bi₂Se₃ by over half.", "The remaining notes are on the crystal's structure and ground state.", "Without spin–orbit coupling, the gap in r²SCAN+rVV10 of a compound of Pb, Bi or Po can be far wider than the real one, as it is in PbTe and Bi₂Te₃.", "With spin–orbit coupling a gap in r²SCAN+rVV10 is usually too narrow, so it needn't be nearer the real one than the gap without."], "caution": "Some of these results are doubtful; see the notes after them.", "structure": {"cell": {"a": 6.827, "b": 8.217, "c": 11.319, "alpha": 68.86, "beta": 73.73, "gamma": 72.49}, "sites": [["Bi", "2i", 0.2786, 0.1208, 0.1235], ["Bi", "2i", 0.2788, 0.6133, 0.1309], ["Al", "2i", 0.1646, 0.2285, 0.4624], ["Se", "2i", 0.4316, 0.7103, 0.8652], ["Se", "2i", 0.4392, 0.2104, 0.8562], ["Br", "1a", 0, 0, 0], ["Br", "1c", 0, 0.5, 0], ["Cl", "2i", 0.051, 0.1534, 0.6668], ["Cl", "2i", 0.0604, 0.6487, 0.6618], ["Cl", "2i", 0.3353, 0.9888, 0.4095], ["Cl", "2i", 0.3493, 0.4229, 0.4154]], "relaxed_in": "r²SCAN+rVV10", "starting_structure": "a measured one from the Crystallography Open Database"}, "values": {"sites": {"Bi1": {"Vzz_1e21_V_per_m2": 25.4, "asymmetry": 0.69, "Vzz_axis": "towards a neighbouring Cl", "isotope": "209Bi", "quadrupole_coupling_size_MHz": 259, "highest_NQR_line_MHz": 41.4}, "Bi2": {"Vzz_1e21_V_per_m2": 23.5, "asymmetry": 0.92, "Vzz_axis": "at 44° to its shortest bond (to Se)", "isotope": "209Bi", "quadrupole_coupling_size_MHz": 240, "highest_NQR_line_MHz": 37.1}, "Al": {"Vzz_1e21_V_per_m2": 0.93, "asymmetry": 0.6, "isotope": "27Al", "quadrupole_coupling_size_MHz": 3.31, "highest_NQR_line_MHz": 0.936}, "Se1": {"Vzz_1e21_V_per_m2": -9.48, "asymmetry": 0.15}, "Se2": {"Vzz_1e21_V_per_m2": -8.18, "asymmetry": 0.51}, "Br1": {"Vzz_1e21_V_per_m2": -24.0, "asymmetry": 0.47, "isotope": "79Br", "quadrupole_coupling_size_MHz": 179, "highest_NQR_line_MHz": 92.7}, "Br2": {"Vzz_1e21_V_per_m2": -24.3, "asymmetry": 0.47, "isotope": "79Br", "quadrupole_coupling_size_MHz": 181, "highest_NQR_line_MHz": 93.8}, "Cl1": {"Vzz_1e21_V_per_m2": 12.4, "asymmetry": 0.07, "isotope": "35Cl", "quadrupole_coupling_size_MHz": 24.5, "highest_NQR_line_MHz": 12.3}, "Cl2": {"Vzz_1e21_V_per_m2": 9.93, "asymmetry": 0.32, "isotope": "35Cl", "quadrupole_coupling_size_MHz": 19.6, "highest_NQR_line_MHz": 9.98}, "Cl3": {"Vzz_1e21_V_per_m2": 10.3, "asymmetry": 0.64, "isotope": "35Cl", "quadrupole_coupling_size_MHz": 20.4, "highest_NQR_line_MHz": 10.9}, "Cl4": {"Vzz_1e21_V_per_m2": 10.4, "asymmetry": 0.65, "isotope": "35Cl", "quadrupole_coupling_size_MHz": 20.6, "highest_NQR_line_MHz": 11.0}}}, "ground_state": {"method": "r²SCAN+rVV10", "program": "dft", "energy_above_hull_meV_per_atom": 0, "magnetic_order": "none"}, "notes_on_the_results": {"notes": ["By Löwdin's projections, Bi1's p orbital along the axis of Vzz holds 0.68 electrons, and the two across it 0.77 each on average; Bi2's p orbital along the axis of Vzz holds 0.68 electrons, and the two across it 0.77 each on average. These counts move charge from anions to cations, so they compare only between sites with like neighbours, and to about 0.03 electron. In our tests an imbalance of under 0.2 electron followed the gradient poorly.", "Where the asymmetry is near 1, Vzz's sign and axis say little."]}, "run_times": {"this_property": ["r²SCAN+rVV10 single point with electric field gradients (20 atoms, 90 k-points, 800 eV cutoff): 79 s on 16 vCPUs (AMD EPYC).", "r²SCAN+rVV10 single point (20 atoms, 90 k-points): 30 s on 16 vCPUs (AMD EPYC).", "Together these used 29 vCPU-minutes."]}}